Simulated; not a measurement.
{"formula": "BaZrSiO5", "space_group": "C2/c", "property": "refractive index and optical absorption", "method": {"name": "r²SCAN by independent particles, moved to HSE06's gap, without excitons, local fields, phonons or spin–orbit coupling", "program": "dft", "known_error": "In our tests on 54 crystals with direct gaps over 1.2 eV, it missed the refractive index measured below the gap by 3% on average, while Abbe numbers were about a quarter too high, and absorption near the edge was often only half the measured."}, "notes": ["The remaining notes are on the crystal's structure and ground state.", "The gap in r²SCAN is typically 20 to 30% too narrow, by our tests."], "structure": {"cell": {"a": 7.049, "b": 9.432, "c": 7.565, "beta": 113.78}, "sites": [["Ba", "4e", 0, 0.335, 0.25], ["Zr", "4a", 0, 0, 0], ["Si", "4e", 0, 0.6879, 0.25], ["O", "4e", 0, 0.0684, 0.25], ["O", "8f", 0.0854, 0.2103, 0.6199], ["O", "8f", 0.1847, 0.4172, 0.8939]], "relaxed_in": "r²SCAN", "starting_structure": "a calculated one from the Alexandria database"}, "values": {"refractive_index_at_long_wavelengths": 1.83, "electronic_permittivity": 3.35, "refractive_index_at_589_nm": 1.86, "refractive_index_at_589_nm_by_polarisation": {"nearly perpendicular to the bc plane": 1.81, "along b": 1.86, "at 7° from c": 1.9}, "birefringence_at_long_wavelengths": 0.08, "birefringence_at_589_nm": 0.087, "abbe_number": 45, "onset_of_direct_absorption_at_1_per_μm_eV": 5.92, "onset_above_band_gap_eV": 0.27, "onset_of_direct_absorption_at_10_per_μm_eV": 6.3, "direct_absorption_at_589_nm_per_μm": 0, "efficiency_of_an_ideal_solar_cell_0.5_μm_thick_by_direct_absorption_percent": 0.0}, "ground_state": {"method": "r²SCAN", "program": "dft", "energy_above_hull_meV_per_atom": 45, "magnetic_order": "none"}, "notes_on_the_results": {"notes": ["Every transition is moved up by 1.16 eV, which makes the least direct gap 5.85 eV, as in HSE06. The band gap in HSE06 is 5.65 eV, and without phonons nothing is absorbed between the two.", "The transition across r²SCAN's least direct gap, at Γ, is weak: its Kane energy 2|p|²/m is 0.04 eV, as a mean over polarisations. The first transition at that point whose mean Kane energy is 1 eV or more lies 0.84 eV higher.", "Some polarisation reaches 1 per μm at 5.88 eV, and at 6.08 eV all of them do, a spread of 0.20 eV. The first polarisation lies nearly perpendicular to the bc plane and the last along b, 90° apart.", "Up to 13 eV, the mean ε₂, smoothed, has peaks of 3.5 at 7.0 eV, 3.1 at 7.9 eV and 4.1 at 10.4 eV.", "The onsets share the error of HSE06's gap. In our tests on crystals other than halides to which it gave 4 to 6 eV, HSE06 missed 14 measured band gaps by 0.4 eV on average, nearly always too narrow, and 28 edges of absorption by as much, either way."]}, "run_times": {"this_property": ["HSE06 single point with band energies (16 atoms, 24 k-points, bands at 4 k-points): 16 s on 16 vCPUs (AMD EPYC).", "r²SCAN single point with independent-particle optics, 2 runs (16 atoms, 84 k-points): 27 s (1 k-point for the optics, 51 empty bands) and 8.3 min (70 empty bands) on 4 vCPUs (AMD EPYC).", "Together these used 39 vCPU-minutes."]}}